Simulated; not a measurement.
{"step": "Al(CH3)2ClI* → Al(CH3)2Cl* + I*", "face": "Al₃Ta(110)", "about": "Part of a network of reactions for the thermal atomic layer deposition of Al3Ta on itself. The slab was cut from the crystal at rev-vdW-DF2's lattice (a = 3.846, c = 8.550 Å), and is 8.1 Å thick, with its lowest 57% of atoms held and Al outermost. In rev-vdW-DF2 it had the lowest surface energy of 23 endings of 9 low-index faces that aren't polar, each in its smallest cell, at chemical potentials midway between those of the film's equilibria with its two neighbouring solids. In rev-vdW-DF2's tests of this slab with Cl, CO and an adatom, a finer k-mesh than the energies' moved an energy of adsorption by up to 0.01 eV (0.7%), a wider cell (where the site was the same) by 0.01 eV (0.6%), and more held layers by 0.04 eV (2.3%), where the percentages are of those energies' mean size.", "method": "Plane-wave PAW DFT in our DFT code. rev-vdW-DF2 made the structures and vibrations, from starts that learned potentials proposed, and r²SCAN+rVV10, optB88-vdW and RPBE are single points on those structures. optB88-vdW is close kin to rev-vdW-DF2, so their agreement shows little, and RPBE has no dispersion, so it binds large fragments too weakly. A star marks what is adsorbed. Each fragment is alone in its cell on a clean face, where a film that grows is crowded and rough. Energies are electronic, with no zero-point energy unless they say so. The slab is Al66Ta18, with its lowest 48 atoms held, in a cell of 1.40 nm² by 27.5 Å, with a dipole correction. Its k-mesh is 2×2 shifted for structures and 3×3 for energies, which are extrapolated from a Gaussian smearing of 0.2 eV. Each energy had a search for lower electronic states. rev-vdW-DF2's also tested for a magnet, and the other methods have spin only where it found one. Wavenumbers are with the slab held still, so by the reduced mass the stretch of a bond to one of its atoms is too low, by up to about half where that atom is much the lighter. Reactants and products are each at their lowest found, and apart, from runs that aren't among those timed here. For a metal complex that any cycle doses, a whole silane, H2, O2, O3 and N2O, that is only among the forms in which it lands from the gas. Atoms count as bonded within 1.22 times the sum of their covalent radii plus 0.1 Å, and hollows of different stacking aren't told apart.", "search": "The learned potential PET-MAD began 18 scans and 40 guesses with the bonds half made, and refined the lowest, which it also tried at 24 other places. Another learned potential climbed from 32 copies of the lowest tops. DFT tried 2 of the lowest paths, and a lower one may exist. Moves between sites and conformers are taken to be faster than the step. One calculator jumped between all these structures, which is the likely cause of any warning on its trajectory's energy.", "known_errors": ["Against 15 barriers of small molecules on Ru, Rh, Ir and NiAl, derived from measurements (three are those of functionals that match molecular beams, one of them RPBE), the mean absolute error was 0.41 eV (46% of the mean size) in rev-vdW-DF2, 0.50 (55%) in r²SCAN+rVV10, 0.35 (39%) in optB88-vdW and 0.16 (18%) in RPBE. On average rev-vdW-DF2 put the 7 from the gas 0.56 eV (77%) too low, the 5 splittings on the surface 0.29 eV (31%) too low and the 3 recombinations 0.28 eV (22%) too high. In rev-vdW-DF2, 29 differences between them of over 0.2 eV (0.87 on average) were 58% off, and 86% had the right sign. So rev-vdW-DF2 missed our pass mark (0.2 eV and 25%, with differences under 50% off and 85% right in sign). RPBE met it. Trends between faces are barely tested. No measured case had a halogen, a precursor or a large ligand, or was on Mo or a silicide.", "In all 26 whole reactions that were checked against tabulated enthalpies (of metal halides, carbonyls and RuO₄), all four methods put the way from the gaseous precursor to the film too far uphill, by a mean 1.6 to 1.9 eV a molecule (47% to 57% of the mean size). Their spread doesn't show this error, and how it's shared among the steps is unknown.", "A random 162 steps were searched again on PET-MAD alone, about three times as hard and from another seed. In rev-vdW-DF2 its top was over 0.1 eV lower (about 14% of a typical barrier) in 24, and that much higher in 11. Only 10 of the lower ones were converged saddles that lead to the products, and those were at most 0.5 eV lower.", "As a test of the program alone, VASP made r²SCAN+rVV10 single points on the same structures for 1099 steps of smaller fragments without spin. Its barriers differed from our DFT code's by a mean 0.004 eV (0.6% of their mean size), and by at most 0.03."], "outcome": "On the lowest proposed path DFT couldn't converge this step's saddle, so the barrier is only an estimate, which may be too high or too low. The top is no stationary point: DFT relaxed it with its reacting coordinates held where PET-MAD's path was highest, and with springs on any other bond within the adsorbate that was about to part. ", "reaction_energy_eV": {"rev-vdW-DF2": -0.37, "r²SCAN+rVV10": -0.49, "optB88-vdW": -0.24, "RPBE": -0.16, "range": "0.33 eV, 105% of their mean size (0.25 eV without RPBE)", "signs": "agree"}, "in_rev-vdW-DF2": {"apart": {"Al(CH3)2ClI*": "Cl to 1 Al; I to 1 Al", "Al(CH3)2Cl*": "Al to 3 Al and 1 Ta; C to 1 Al; Cl to 1 Al", "I*": "I to 2 Al"}, "at_the_top": {"bonds_to_the_slab_Å": {"Al1–Al(s)": [2.98, 3.12, 3.15], "Al1–Ta(s)": [3.0], "Cl10–Al(s)": [2.27], "I11–Al(s)": [2.66]}, "own_bonds_Å": {"Al1–C2": 1.99, "Al1–C6": 2.0, "Al1–Cl10": 2.6}, "bader_charge_e": -1.26, "bader_charges_e": {"Al1": 1.78, "C2": -0.7, "C6": -0.71, "Cl10": -0.86, "I11": -0.68}, "work_function_eV": {"clean": 4.01, "with_it": 4.7}, "d_band_centre_of_the_bonded_atoms_when_clean_eV": 0.47, "largest_move_of_a_slab_atom_Å": 0.2, "wavenumbers_cm-1": "15 32 44 88 102 108 117 130 141 151 169 202 209 234 257 519 577 628 638 669 679 1170 1176 1372 1383 1392 1395 2898 2899 2966 2967 2982 2995", "structure_Å": "Al1 0.00 0.00 1.80; C2 1.69 -0.40 2.78; H3 1.96 -1.47 2.73; H4 1.54 -0.15 3.84; H5 2.56 0.19 2.42; C6 -1.60 0.79 2.71; H7 -1.76 1.88 2.63; H8 -1.45 0.59 3.79; H9 -2.52 0.28 2.40; Cl10 -0.95 -2.35 2.36; I11 1.15 3.24 2.64; Ta(s) 0.14 0.10 -1.19; Al(s) 1.54 -2.02 -0.05; Al(s) -1.23 2.23 0.00; Al(s) -1.25 -2.12 0.12; Al(s) 1.54 2.32 0.17"}}, "run_times": ["a search for a fragment's poses with the learned potential PET-MAD (95 atoms): 781 s on 16 vCPUs (AMD EPYC).", "a search for a step's saddles with the learned potential PET-MAD (95 atoms): 2,017 s on 16 vCPUs (Intel Xeon).", "rev-vdW-DF2 search for a saddle and its ends in our DFT code, with the learned potential PET-MAD choosing the steps, 2 runs (95 atoms): 171 to 4,695 s each on 16 vCPUs (Intel Xeon).", "rev-vdW-DF2 relaxation of a slab in our DFT code (84 atoms): 35 s on 16 vCPUs (AMD EPYC).", "rev-vdW-DF2 single point on a slab in our DFT code, with a search for lower electronic states, 3 runs (84 to 95 atoms): 17 to 349 s each on 16 vCPUs (AMD EPYC, Intel Xeon).", "r²SCAN+rVV10 single point on a slab in our DFT code, with a search for lower electronic states, 2 runs (84 to 95 atoms): 101 to 155 s each on 16 vCPUs (AMD EPYC).", "optB88-vdW single point on a slab in our DFT code, with a search for lower electronic states, 2 runs (84 to 95 atoms): 38 to 61 s each on 16 vCPUs (AMD EPYC).", "RPBE single point on a slab in our DFT code, with a search for lower electronic states, 2 runs (84 to 95 atoms): 43 to 208 s each on 16 vCPUs (AMD EPYC, Intel Xeon).", "searches for saddles and their ends with a learned potential, and not DFT (95 atoms): 18 s on one shared H100.", "rev-vdW-DF2 force constants of an adsorbate by finite differences in our DFT code, 2 runs (95 atoms): 604 to 1,036 s each on 16 vCPUs (AMD EPYC)."]}